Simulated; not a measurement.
{"formula": "Lu2ZrO5", "space_group": "Cmcm", "property": "band gap", "method": {"name": "HSE06, without phonons or spin–orbit coupling, but for the values that name the coupling", "program": "dft"}, "notes": ["HSE06's band edges were sought on its k-mesh, at points where the ground state's bands lie at or near their edges, and where its own levels pointed to a narrower gap. So a place that symmetry doesn't fix is usually taken from those bands, and is only rough.", "The change that spin–orbit coupling makes to the gap is from HSE06 made self-consistent with it.", "Coordinates of k are in the reciprocal axes of the conventional cell."], "structure": {"cell": {"a": 4.059, "b": 10.937, "c": 10.772}, "sites": [["Lu", "8f", 0, 0.1397, 0.0641], ["Zr", "4c", 0, 0.8201, 0.25], ["O", "4c", 0, 0.2556, 0.25], ["O", "8f", 0, 0.0481, 0.6182], ["O", "8f", 0, 0.2948, 0.5828]], "relaxed_in": "r²SCAN", "starting_structure": "a calculated one, made by putting other elements into a structure from the Materials Project or the Crystallography Open Database and relaxing it with the learned potential PET-OMat"}, "values": {"band_gap_eV": 5.8, "gap_type": "indirect", "valence_top_at": "near k = (0.32, 0, 0)", "conduction_bottom_at": "Γ", "least_direct_gap_eV": 5.97, "least_direct_gap_at": "Γ", "band_gap_with_spin_orbit_eV": 5.78, "least_direct_gap_with_spin_orbit_eV": 5.94}, "ground_state": {"method": "r²SCAN", "program": "dft", "energy_above_hull_meV_per_atom": 37, "band_gap_eV": 4.54, "magnetic_order": "none"}, "notes_on_the_results": {"on_the_method": {"known_error": "In our tests on crystals other than halides to which it gave 4 to 6 eV, HSE06 missed 14 measured band gaps by 0.4 eV on average, nearly always too narrow, and 28 edges of absorption by as much, either way."}}, "run_times": {"this_property": ["HSE06 single point with band energies (16 atoms, 24 k-points, bands at 6 k-points): 24 s on 16 vCPUs (AMD EPYC).", "r²SCAN+SOC single point with band energies (16 atoms, 24 k-points, with a search for the band edges over many further k-points): 21 s on 16 vCPUs (Intel Xeon).", "HSE06+SOC single point with band energies (16 atoms, 24 k-points, bands at 1 k-point): 87 s on 32 vCPUs (Intel Xeon).", "Together these used 58 vCPU-minutes."]}}